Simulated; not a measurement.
{"material": "amorphous Si₀.₉B₀.₁O₁.₉₅ on SiGe", "family": "amorphous insulators on silicon, germanium and other cubic channels", "design": {"channel": "SiGe", "host": "Si", "guest": "B", "share": 0.1, "nitrogen": 0}, "what": "one periodic stack of amorphous Si₀.₉B₀.₁O₁.₉₅ and SiGe(001), with two interfaces", "formula": "B4Ge44O102Si84", "method": "A stack is periodic, with two abrupt interfaces on SiGe(001), and has no native oxide, interlayer, hydrogen or fixed charge. The insulator has just enough extra anions to take the electrons of the faces' cut bonds. The channel is an unstrained, ordered cell of eight atoms, and not a random alloy. The insulator was melted and quenched between the faces by the learned potential PET-MAD, with every mass set to 25 u, under restraints that keep the channel whole, its back bonds free of anions, the anions apart and the film unpolarised. Then r²SCAN relaxed it for up to about eight steps at one k-point, with the channel's inner planes held, and lined up the two sides by the potentials at their atoms. The insulator's edges are medians over 6 cells of the glass alone, which PET-MAD quenched and r²SCAN relaxed. They are from PBE0 with 1/ε∞ of exact exchange, in one snapshot of PET-MAD's zero-point and 300 K vibrations. The channel's edges are HSE06's at r²SCAN's lattice, with the valence edge raised as spin–orbit coupling raises r²SCAN's. The code is our DFT code, but for the channel's lattice and spin–orbit shift and the glass's ε∞, which are VASP's.", "check_against_measurements": {"summary": "This method failed its check, against internal photoemission from one group on 12 channels and photoemission from seven groups on silicon. Between channels, a change in the insulator's conduction edge over the channel's valence edge was 0.68 eV off (root mean square), where 0.5 was allowed and predicting no change gives 0.70. A change of insulator was 0.69 eV off for electrons, against 0.64, and 0.87 for holes, against 0.92. Without silica, both were about twice as far off as predicting no change. Against internal photoemission, the conduction edges of insulators other than silica lay 0.5 eV too low on silicon, on average, and 0.5 eV too high on germanium. Barriers for holes were 0.7 eV too high on average, and Al₂O₃'s and HfO₂'s on silicon 0.9 to 2.3 eV too high. Nine of the alloy channels weren't compared, SiGe among them. The channel's gap, which the barrier for electrons subtracts, is unchecked, as are the density, the permittivity and the bonds.", "properties": {}}, "caveats": ["The potential feels no long-range field, and it sets where the ions near the interface end up, and so the interface's dipole. Melting eight pairs again in r²SCAN moved their mean barriers by up to 0.7 eV, and the standard errors leave that out.", "A stack has a gap if r²SCAN gives it over 0.3 eV at its one k-point. The others are averaged in, and the mean is unsound if they are the majority.", "By our own rule, a cell is partly crystallised if its cations' strongest Bragg peak is over half a perfect crystal's. Glassy ones have 0.15 to 0.4 of it, and some lie between.", "The hybrid's gaps of these glasses can miss those of real films by about 2 eV either way. Silica's is 9.9 eV against a measured 8.9 (Afanas'ev and Stesmans, 2000)."], "this_stack": {"electron_barrier_ev": 5.006, "hole_barrier_ev": 4.134, "r2scan_gap_at_one_k_point_ev": 0.515}, "mean_of_all_stacks": {"electron_barrier_ev": 3.906, "hole_barrier_ev": 5.233, "percent_with_a_gap": 70.0}, "partly_crystallised": false, "strongest_bragg_peak_of_the_cations": 0.253, "mean_atom_of_the_channel_faces": {"bonds_to_insulator_anions": 1.938, "bonds_to_insulator_cations": 0.0, "bonds_along_the_face": 0.0, "share_with_under_four_bonds": 0.188}, "largest_force_left_ev_angstrom": 0.073, "quench_ps": 13.8, "structure_from_learned_potential": {"lattice_angstrom": [[11.106, 0.0, 0.0], [0.0, 11.106, 0.0], [0.0, 0.0, 31.444]], "sites_fractional": [["Si", 0.9622, 0.9433, 0.4441], ["Ge", 0.2314, 0.2703, 0.4292], ["Si", 0.9824, 0.5164, 0.4549], ["Ge", 0.2179, 0.7023, 0.4331], ["Si", 0.5461, 0.04, 0.4425], ["Ge", 0.7901, 0.2949, 0.4274], ["Si", 0.5556, 0.509, 0.4632], ["Ge", 0.7381, 0.7448, 0.4338], ["Si", 0.0994, 0.398, 0.3948], ["Ge", 0.3789, 0.1265, 0.4012], ["Si", 0.1106, 0.8639, 0.3973], ["Ge", 0.3997, 0.6077, 0.4019], ["Si", 0.6147, 0.3953, 0.3968], ["Ge", 0.8921, 0.1153, 0.3998], ["Si", 0.6192, 0.8881, 0.3948], ["Ge", 0.8805, 0.6192, 0.3975], ["Si", 0.0057, 0.2486, 0.353], ["Ge", 0.2448, 0.9979, 0.3562], ["Si", 0.9984, 0.7441, 0.3518], ["Ge", 0.2504, 0.5052, 0.3539], ["Si", 0.5031, 0.2522, 0.3545], ["Ge", 0.7527, 0.0058, 0.3526], ["Si", 0.4987, 0.7519, 0.3542], ["Ge", 0.7478, 0.504, 0.3522], ["Si", 0.1223, 0.125, 0.3091], ["Ge", 0.3778, 0.375, 0.3091], ["Si", 0.1223, 0.625, 0.3091], ["Ge", 0.3778, 0.875, 0.3091], ["Si", 0.6223, 0.125, 0.3091], ["Ge", 0.8778, 0.375, 0.3091], ["Si", 0.6223, 0.625, 0.3091], ["Ge", 0.8778, 0.875, 0.3091], ["Si", 0.0027, 0.0, 0.2649], ["Ge", 0.2472, 0.25, 0.2649], ["Si", 0.0027, 0.5, 0.2649], ["Ge", 0.2472, 0.75, 0.2649], ["Si", 0.5027, 0.0, 0.2649], ["Ge", 0.7472, 0.25, 0.2649], ["Si", 0.5027, 0.5, 0.2649], ["Ge", 0.7472, 0.75, 0.2649], ["Si", 0.1223, 0.375, 0.2208], ["Ge", 0.3778, 0.125, 0.2208], ["Si", 0.1223, 0.875, 0.2208], ["Ge", 0.3778, 0.625, 0.2208], ["Si", 0.6223, 0.375, 0.2208], ["Ge", 0.8778, 0.125, 0.2208], ["Si", 0.6223, 0.875, 0.2208], ["Ge", 0.8778, 0.625, 0.2208], ["Si", 0.0027, 0.25, 0.1766], ["Ge", 0.2472, 0.0, 0.1766], ["Si", 0.0027, 0.75, 0.1766], ["Ge", 0.2472, 0.5, 0.1766], ["Si", 0.5027, 0.25, 0.1766], ["Ge", 0.7472, 0.0, 0.1766], ["Si", 0.5027, 0.75, 0.1766], ["Ge", 0.7472, 0.5, 0.1766], ["Si", 0.1223, 0.125, 0.1325], ["Ge", 0.3778, 0.375, 0.1325], ["Si", 0.1223, 0.625, 0.1325], ["Ge", 0.3778, 0.875, 0.1325], ["Si", 0.6223, 0.125, 0.1325], ["Ge", 0.8778, 0.375, 0.1325], ["Si", 0.6223, 0.625, 0.1325], ["Ge", 0.8778, 0.875, 0.1325], ["Si", 0.0022, 0.0019, 0.0891], ["Ge", 0.2479, 0.2497, 0.0874], ["Si", 0.0013, 0.5044, 0.0868], ["Ge", 0.249, 0.7451, 0.0891], ["Si", 0.5106, 0.9999, 0.0879], ["Ge", 0.7518, 0.2477, 0.086], ["Si", 0.5009, 0.5012, 0.0895], ["Ge", 0.7535, 0.7457, 0.0872], ["Si", 0.1183, 0.3776, 0.0437], ["Ge", 0.396, 0.1355, 0.0455], ["Si", 0.1305, 0.8812, 0.0486], ["Ge", 0.3746, 0.6189, 0.0443], ["Si", 0.6257, 0.3842, 0.0466], ["Ge", 0.8912, 0.1262, 0.0405], ["Si", 0.6291, 0.8698, 0.0433], ["Ge", 0.8875, 0.6325, 0.0392], ["Si", 0.0362, 0.2353, 0.9968], ["Ge", 0.2858, 0.9819, 0.0085], ["Si", 0.0136, 0.7754, 0.0006], ["Ge", 0.263, 0.4762, 0.9972], ["Si", 0.4943, 0.2849, 0.0011], ["Ge", 0.7746, 0.977, 0.9974], ["Si", 0.4824, 0.7607, 0.0048], ["Ge", 0.7449, 0.5046, 0.9983], ["O", 0.1684, 0.6972, 0.7936], ["O", 0.1766, 0.3213, 0.7055], ["O", 0.983, 0.6985, 0.5745], ["O", 0.3811, 0.8594, 0.9984], ["O", 0.2117, 0.2811, 0.4847], ["O", 0.3963, 0.3882, 0.9914], ["O", 0.5353, 0.2871, 0.8748], ["O", 0.9744, 0.2397, 0.9503], ["O", 0.3083, 0.2533, 0.8271], ["O", 0.9335, 0.7566, 0.6474], ["O", 0.8028, 0.3211, 0.8956], ["Si", 0.2947, 0.1979, 0.5161], ["Si", 0.2183, 0.0332, 0.7365], ["O", 0.8542, 0.4549, 0.6518], ["O", 0.791, 0.0069, 0.6797], ["Si", 0.2719, 0.9053, 0.6498], ["O", 0.2943, 0.3252, 0.642], ["Si", 0.0831, 0.2578, 0.7392], ["O", 0.5719, 0.0153, 0.7163], ["O", 0.6429, 0.6283, 0.4623], ["O", 0.5616, 0.235, 0.9583], ["O", 0.3118, 0.6129, 0.7345], ["O", 0.8957, 0.3878, 0.4546], ["Si", 0.8927, 0.9118, 0.9259], ["O", 0.0564, 0.567, 0.66], ["Si", 0.4881, 0.2062, 0.9137], ["O", 0.1735, 0.1943, 0.9845], ["Si", 0.5058, 0.9008, 0.6944], ["Si", 0.143, 0.981, 0.5199], ["O", 0.7631, 0.9172, 0.7556], ["O", 0.1774, 0.9129, 0.7621], ["O", 0.6486, 0.8134, 0.5396], ["Si", 0.5236, 0.5905, 0.8353], ["Si", 0.9198, 0.5827, 0.553], ["O", 0.5147, 0.8698, 0.8603], ["O", 0.2615, 0.059, 0.5051], ["O", 0.955, 0.5579, 0.5038], ["O", 0.984, 0.0032, 0.9063], ["O", 0.5157, 0.5842, 0.8876], ["O", 0.1322, 0.9612, 0.6373], ["Si", 0.119, 0.4868, 0.9044], ["Si", 0.3544, 0.712, 0.7004], ["O", 0.3199, 0.1179, 0.7593], ["O", 0.8707, 0.6111, 0.7117], ["O", 0.2835, 0.8499, 0.5984], ["O", 0.2501, 0.47, 0.7957], ["O", 0.0813, 0.3459, 0.638], ["O", 0.5446, 0.963, 0.4852], ["O", 0.7602, 0.8771, 0.8382], ["O", 0.8503, 0.8568, 0.457], ["O", 0.4162, 0.8265, 0.5296], ["Si", 0.9828, 0.6723, 0.686], ["O", 0.4324, 0.2257, 0.5009], ["Si", 0.5754, 0.2512, 0.4985], ["Si", 0.2038, 0.3526, 0.8205], ["O", 0.276, 0.2298, 0.565], ["O", 0.398, 0.6341, 0.8148], ["O", 0.946, 0.2906, 0.7291], ["Si", 0.2382, 0.1486, 0.9398], ["O", 0.1544, 0.3953, 0.8668], ["O", 0.0924, 0.7318, 0.96], ["B", 0.1836, 0.3313, 0.6622], ["O", 0.1177, 0.5908, 0.4517], ["Si", 0.3625, 0.3056, 0.5974], ["Si", 0.5855, 0.1385, 0.5827], ["Si", 0.2936, 0.7878, 0.5539], ["O", 0.1085, 0.6227, 0.886], ["O", 0.4493, 0.654, 0.6658], ["O", 0.2476, 0.7735, 0.6735], ["Si", 0.3985, 0.1728, 0.7973], ["Si", 0.8456, 0.914, 0.7979], ["O", 0.8275, 0.3813, 0.9787], ["O", 0.9157, 0.8785, 0.9815], ["O", 0.5415, 0.6016, 0.5533], ["O", 0.6859, 0.5505, 0.9486], ["O", 0.5249, 0.0152, 0.5653], ["Si", 0.7821, 0.5084, 0.6929], ["Si", 0.5896, 0.3204, 0.8275], ["Si", 0.5919, 0.6849, 0.6611], ["Si", 0.2815, 0.6071, 0.785], ["O", 0.0394, 0.9933, 0.4834], ["O", 0.6446, 0.7105, 0.6142], ["B", 0.8212, 0.2673, 0.8563], ["O", 0.6195, 0.1672, 0.4569], ["O", 0.9304, 0.2129, 0.85], ["Si", 0.4117, 0.548, 0.5424], ["Si", 0.8086, 0.1111, 0.6443], ["O", 0.776, 0.6101, 0.5532], ["Si", 0.6441, 0.8041, 0.8546], ["O", 0.9397, 0.8955, 0.5915], ["O", 0.6407, 0.2091, 0.541], ["O", 0.9834, 0.4592, 0.9211], ["O", 0.1378, 0.8539, 0.886], ["Si", 0.536, 0.9046, 0.5325], ["O", 0.4295, 0.9199, 0.6508], ["Si", 0.0899, 0.7982, 0.7681], ["Si", 0.8064, 0.2689, 0.7181], ["O", 0.5155, 0.7056, 0.9595], ["Si", 0.8933, 0.3517, 0.9339], ["O", 0.7937, 0.2379, 0.6679], ["O", 0.1532, 0.1362, 0.9004], ["O", 0.0735, 0.0506, 0.8333], ["O", 0.5132, 0.2617, 0.7885], ["Si", 0.0667, 0.7466, 0.9077], ["O", 0.8779, 0.0529, 0.8065], ["O", 0.1842, 0.8405, 0.5229], ["O", 0.2731, 0.0127, 0.9541], ["O", 0.3495, 0.2352, 0.9278], ["O", 0.4662, 0.0631, 0.8206], ["O", 0.1049, 0.2976, 0.7881], ["O", 0.6228, 0.6916, 0.8228], ["O", 0.6991, 0.1031, 0.6106], ["O", 0.9672, 0.4718, 0.582], ["Si", 0.1372, 0.0025, 0.8772], ["B", 0.9521, 0.7807, 0.6054], ["Si", 0.6, 0.6444, 0.9239], ["O", 0.4853, 0.2266, 0.6039], ["O", 0.7436, 0.1576, 0.7425], ["O", 0.7465, 0.4003, 0.7252], ["O", 0.4283, 0.5205, 0.4905], ["O", 0.4231, 0.8198, 0.7268], ["O", 0.0965, 0.1145, 0.7339], ["O", 0.2893, 0.9884, 0.8651], ["O", 0.5753, 0.4631, 0.8198], ["O", 0.2138, 0.484, 0.9438], ["Si", 0.03, 0.0035, 0.6056], ["O", 0.9401, 0.1078, 0.6224], ["Si", 0.9901, 0.459, 0.6332], ["O", 0.3, 0.6405, 0.5501], ["O", 0.4947, 0.065, 0.903], ["Si", 0.4327, 0.9907, 0.8633], ["O", 0.7626, 0.9711, 0.9401], ["O", 0.6575, 0.5673, 0.6791], ["Si", 0.7167, 0.0225, 0.7242], ["O", 0.0531, 0.7458, 0.7217], ["O", 0.7306, 0.2773, 0.827], ["O", 0.9213, 0.7771, 0.9076], ["O", 0.6138, 0.3894, 0.4888], ["B", 0.9637, 0.1058, 0.8307], ["O", 0.3918, 0.4291, 0.5713], ["O", 0.9641, 0.8292, 0.7931], ["O", 0.6197, 0.8095, 0.6852], ["O", 0.6784, 0.749, 0.9014], ["O", 0.0919, 0.0472, 0.561], ["Si", 0.6555, 0.6839, 0.5648], ["O", 0.2727, 0.0042, 0.6912]]}, "structure_after_r2scan": {"lattice_angstrom": [[11.106, 0.0, 0.0], [0.0, 11.106, 0.0], [0.0, 0.0, 31.444]], "sites_fractional": [["Si", 0.9611, 0.9371, 0.4433], ["Ge", 0.2346, 0.272, 0.4288], ["Si", 0.9843, 0.5178, 0.4543], ["Ge", 0.2192, 0.6916, 0.431], ["Si", 0.5408, 0.0328, 0.4419], ["Ge", 0.8015, 0.2929, 0.4288], ["Si", 0.5633, 0.4973, 0.4626], ["Ge", 0.7343, 0.7431, 0.4339], ["Si", 0.1015, 0.3962, 0.3923], ["Ge", 0.3782, 0.1239, 0.4011], ["Si", 0.1098, 0.8562, 0.3975], ["Ge", 0.4004, 0.6001, 0.4003], ["Si", 0.6231, 0.3895, 0.3983], ["Ge", 0.8915, 0.1104, 0.4004], ["Si", 0.6156, 0.8838, 0.3944], ["Ge", 0.8784, 0.6207, 0.3986], ["Si", 0.0039, 0.2451, 0.3526], ["Ge", 0.2423, 0.9953, 0.3562], ["Si", 0.996, 0.7417, 0.3512], ["Ge", 0.2496, 0.5043, 0.3522], ["Si", 0.5039, 0.2521, 0.355], ["Ge", 0.7508, 0.0032, 0.353], ["Si", 0.4947, 0.7489, 0.3537], ["Ge", 0.7484, 0.5032, 0.3523], ["Si", 0.1223, 0.125, 0.3091], ["Ge", 0.3778, 0.375, 0.3091], ["Si", 0.1223, 0.625, 0.3091], ["Ge", 0.3778, 0.875, 0.3091], ["Si", 0.6223, 0.125, 0.3091], ["Ge", 0.8778, 0.375, 0.3091], ["Si", 0.6223, 0.625, 0.3091], ["Ge", 0.8778, 0.875, 0.3091], ["Si", 0.0027, 0.0, 0.2649], ["Ge", 0.2472, 0.25, 0.2649], ["Si", 0.0027, 0.5, 0.2649], ["Ge", 0.2472, 0.75, 0.2649], ["Si", 0.5027, 0.0, 0.2649], ["Ge", 0.7472, 0.25, 0.2649], ["Si", 0.5027, 0.5, 0.2649], ["Ge", 0.7472, 0.75, 0.2649], ["Si", 0.1223, 0.375, 0.2208], ["Ge", 0.3778, 0.125, 0.2208], ["Si", 0.1223, 0.875, 0.2208], ["Ge", 0.3778, 0.625, 0.2208], ["Si", 0.6223, 0.375, 0.2208], ["Ge", 0.8778, 0.125, 0.2208], ["Si", 0.6223, 0.875, 0.2208], ["Ge", 0.8778, 0.625, 0.2208], ["Si", 0.0027, 0.25, 0.1766], ["Ge", 0.2472, 0.0, 0.1766], ["Si", 0.0027, 0.75, 0.1766], ["Ge", 0.2472, 0.5, 0.1766], ["Si", 0.5027, 0.25, 0.1766], ["Ge", 0.7472, 0.0, 0.1766], ["Si", 0.5027, 0.75, 0.1766], ["Ge", 0.7472, 0.5, 0.1766], ["Si", 0.1223, 0.125, 0.1325], ["Ge", 0.3778, 0.375, 0.1325], ["Si", 0.1223, 0.625, 0.1325], ["Ge", 0.3778, 0.875, 0.1325], ["Si", 0.6223, 0.125, 0.1325], ["Ge", 0.8778, 0.375, 0.1325], ["Si", 0.6223, 0.625, 0.1325], ["Ge", 0.8778, 0.875, 0.1325], ["Si", 0.0005, 0.0014, 0.0895], ["Ge", 0.2465, 0.2508, 0.0878], ["Si", 0.0003, 0.504, 0.087], ["Ge", 0.2503, 0.7434, 0.0896], ["Si", 0.5088, 0.0007, 0.0882], ["Ge", 0.7518, 0.2478, 0.0866], ["Si", 0.4997, 0.4999, 0.0893], ["Ge", 0.7536, 0.7455, 0.088], ["Si", 0.1158, 0.3765, 0.0434], ["Ge", 0.3907, 0.1344, 0.0454], ["Si", 0.1272, 0.8771, 0.0499], ["Ge", 0.372, 0.6152, 0.0435], ["Si", 0.6225, 0.3795, 0.0466], ["Ge", 0.887, 0.1244, 0.0407], ["Si", 0.6266, 0.8669, 0.0445], ["Ge", 0.8834, 0.6302, 0.0394], ["Si", 0.0314, 0.2317, 0.9979], ["Ge", 0.279, 0.9792, 0.0103], ["Si", 0.0094, 0.7728, 0.0022], ["Ge", 0.2598, 0.4718, 0.9961], ["Si", 0.4906, 0.2811, 0.0011], ["Ge", 0.7713, 0.9724, 0.9997], ["Si", 0.4803, 0.7601, 0.0058], ["Ge", 0.7407, 0.5016, 0.9993], ["O", 0.1598, 0.6895, 0.7918], ["O", 0.1781, 0.3102, 0.7037], ["O", 0.9639, 0.7055, 0.5726], ["O", 0.38, 0.8604, 0.0026], ["O", 0.2129, 0.2747, 0.4841], ["O", 0.3946, 0.3857, 0.991], ["O", 0.5271, 0.278, 0.8752], ["O", 0.9674, 0.233, 0.9518], ["O", 0.3013, 0.2503, 0.8256], ["O", 0.9226, 0.7497, 0.6472], ["O", 0.7976, 0.3154, 0.8965], ["Si", 0.296, 0.1887, 0.5149], ["Si", 0.2159, 0.0255, 0.7367], ["O", 0.8591, 0.4552, 0.6526], ["O", 0.7987, 0.0075, 0.6793], ["Si", 0.2696, 0.8969, 0.649], ["O", 0.297, 0.3165, 0.6406], ["Si", 0.0813, 0.2494, 0.7368], ["O", 0.5741, 0.0178, 0.7118], ["O", 0.6444, 0.6216, 0.4627], ["O", 0.5552, 0.2269, 0.9586], ["O", 0.3214, 0.6144, 0.7361], ["O", 0.9137, 0.3809, 0.4542], ["Si", 0.8845, 0.9067, 0.9271], ["O", 0.0605, 0.5708, 0.6593], ["Si", 0.4804, 0.1976, 0.9142], ["O", 0.1675, 0.1875, 0.9856], ["Si", 0.5072, 0.9033, 0.6902], ["Si", 0.1404, 0.9742, 0.5192], ["O", 0.7581, 0.9154, 0.7542], ["O", 0.1783, 0.9086, 0.7649], ["O", 0.6439, 0.8043, 0.5388], ["Si", 0.5124, 0.5829, 0.8373], ["Si", 0.9143, 0.5828, 0.5517], ["O", 0.5064, 0.8638, 0.8598], ["O", 0.2595, 0.0508, 0.5038], ["O", 0.9562, 0.5614, 0.5028], ["O", 0.9701, 0.9991, 0.9053], ["O", 0.509, 0.5791, 0.8897], ["O", 0.133, 0.955, 0.6349], ["Si", 0.1157, 0.4814, 0.9033], ["Si", 0.3614, 0.7098, 0.7004], ["O", 0.3179, 0.1129, 0.758], ["O", 0.8819, 0.6049, 0.7143], ["O", 0.28, 0.8309, 0.5985], ["O", 0.2408, 0.4637, 0.7914], ["O", 0.0858, 0.3503, 0.6366], ["O", 0.541, 0.9549, 0.4845], ["O", 0.7519, 0.8675, 0.8361], ["O", 0.8467, 0.8547, 0.457], ["O", 0.411, 0.8198, 0.529], ["Si", 0.9838, 0.6731, 0.6857], ["O", 0.4336, 0.218, 0.5001], ["Si", 0.5773, 0.2408, 0.4974], ["Si", 0.1962, 0.3486, 0.8178], ["O", 0.2787, 0.2167, 0.5642], ["O", 0.3828, 0.6235, 0.8193], ["O", 0.9469, 0.2827, 0.7233], ["Si", 0.232, 0.14, 0.941], ["O", 0.1491, 0.3941, 0.8642], ["O", 0.0868, 0.7243, 0.962], ["B", 0.1862, 0.3261, 0.6607], ["O", 0.1266, 0.5748, 0.4512], ["Si", 0.3643, 0.2963, 0.5958], ["Si", 0.5874, 0.1284, 0.5814], ["Si", 0.2888, 0.777, 0.5528], ["O", 0.1023, 0.6192, 0.8871], ["O", 0.4557, 0.6499, 0.6661], ["O", 0.2515, 0.7657, 0.6738], ["Si", 0.3928, 0.1683, 0.7967], ["Si", 0.8389, 0.9089, 0.7969], ["O", 0.8244, 0.3807, 0.9787], ["O", 0.9155, 0.8789, 0.9829], ["O", 0.5345, 0.5953, 0.5525], ["O", 0.6798, 0.5535, 0.9508], ["O", 0.5228, 0.0059, 0.5649], ["Si", 0.789, 0.508, 0.6943], ["Si", 0.5824, 0.3135, 0.8284], ["Si", 0.5974, 0.683, 0.6601], ["Si", 0.2757, 0.6021, 0.7848], ["O", 0.0366, 0.988, 0.483], ["O", 0.65, 0.694, 0.6127], ["B", 0.815, 0.2629, 0.8569], ["O", 0.6165, 0.1582, 0.4551], ["O", 0.9242, 0.2089, 0.8502], ["Si", 0.4083, 0.5376, 0.5396], ["Si", 0.8096, 0.11, 0.6429], ["O", 0.7688, 0.5967, 0.5492], ["Si", 0.635, 0.7974, 0.8532], ["O", 0.9297, 0.8993, 0.5947], ["O", 0.6436, 0.1934, 0.5389], ["O", 0.9825, 0.4505, 0.9213], ["O", 0.1303, 0.8511, 0.8897], ["Si", 0.5316, 0.8962, 0.5318], ["O", 0.4246, 0.9224, 0.6481], ["Si", 0.0861, 0.7966, 0.7675], ["Si", 0.805, 0.2662, 0.7156], ["O", 0.5104, 0.711, 0.9593], ["Si", 0.8895, 0.3461, 0.9343], ["O", 0.7829, 0.2369, 0.6656], ["O", 0.1446, 0.1281, 0.9023], ["O", 0.0665, 0.0463, 0.8336], ["O", 0.5091, 0.2551, 0.7887], ["Si", 0.0598, 0.7411, 0.9097], ["O", 0.8697, 0.0468, 0.8077], ["O", 0.1792, 0.8335, 0.5228], ["O", 0.2675, 0.0048, 0.9555], ["O", 0.3427, 0.2273, 0.9291], ["O", 0.4576, 0.059, 0.8211], ["O", 0.097, 0.2913, 0.7859], ["O", 0.61, 0.6831, 0.8227], ["O", 0.7013, 0.092, 0.6091], ["O", 0.9681, 0.4774, 0.5817], ["Si", 0.1289, 0.9975, 0.8774], ["B", 0.939, 0.7817, 0.6058], ["Si", 0.5941, 0.6443, 0.9245], ["O", 0.4895, 0.2205, 0.602], ["O", 0.745, 0.156, 0.7415], ["O", 0.7503, 0.3982, 0.7254], ["O", 0.4325, 0.5073, 0.4883], ["O", 0.4314, 0.821, 0.7243], ["O", 0.0935, 0.1057, 0.7337], ["O", 0.2805, 0.9821, 0.8651], ["O", 0.5645, 0.456, 0.8219], ["O", 0.2128, 0.4755, 0.9423], ["Si", 0.0281, 0.0028, 0.6053], ["O", 0.9436, 0.1118, 0.6225], ["Si", 0.9939, 0.4626, 0.6327], ["O", 0.2956, 0.6298, 0.5461], ["O", 0.4851, 0.0563, 0.9036], ["Si", 0.4238, 0.9841, 0.8631], ["O", 0.7543, 0.9629, 0.9429], ["O", 0.6667, 0.5746, 0.6828], ["Si", 0.7178, 0.0221, 0.7223], ["O", 0.052, 0.7558, 0.7195], ["O", 0.7237, 0.2726, 0.828], ["O", 0.9141, 0.7703, 0.9104], ["O", 0.6201, 0.3788, 0.4898], ["B", 0.956, 0.101, 0.8312], ["O", 0.3888, 0.4193, 0.5687], ["O", 0.9591, 0.826, 0.7922], ["O", 0.6216, 0.8154, 0.6789], ["O", 0.6723, 0.7451, 0.9001], ["O", 0.088, 0.0414, 0.56], ["Si", 0.6516, 0.6732, 0.5628], ["O", 0.2662, 0.9924, 0.6915]]}, "definitions": "The barrier for holes is the channel's valence edge less the insulator's, and that for electrons is the insulator's conduction edge less the channel's. By our own rule, the glass's valence edge passes over one filled level for every 20 anions, which in oxides usually puts it 0.2 to 0.7 eV under the highest, and with nitrogen can put it further. Its conduction edge passes over up to as many empty levels that are spread over fewer than ten atoms.", "run_times": ["r²SCAN and HSE06 on the channel's crystal in our DFT code (8 atoms): 40 s on 16 vCPUs (AMD EPYC).", "melt, quench and vibrations of the glass with PET-MAD, 6 runs (118 atoms): 2,269 to 2,342 s each on 4 vCPUs (AMD EPYC).", "r²SCAN relaxation of the glass in our DFT code, 6 runs (118 atoms): 123 to 298 s each on 16 vCPUs (AMD EPYC).", "levels of the glass in our DFT code, once with HSE06 and twice with dielectric-dependent PBE0, 6 runs (118 atoms): 240 to 403 s each on 16 vCPUs (AMD EPYC, Intel Xeon).", "melt and quench of the insulator on the channel with PET-MAD, 10 runs (234 atoms): 546 to 1,451 s each on 16 vCPUs (AMD EPYC, Intel Xeon).", "r²SCAN relaxation of the stack in our DFT code, 10 runs (234 atoms): 187 to 462 s each on 16 vCPUs (AMD EPYC, Intel Xeon)."]}